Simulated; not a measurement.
{"formula": "Sc3Ag2Al7", "space_group": "R-3m", "property": "orbital make-up of the electronic states", "method": {"name": "r²SCAN, with Löwdin's projections of the states", "program": "our DFT code", "known_error": "In our tests on 61 crystals, our DFT code and VASP agreed within 0.05 eV on a centre and 1 point on a share nine times in ten, but another choice of orbitals often changes a share by 10 to 60% of itself, and typically moves a centre by 0.1 eV, or by 0.3 for an early metal's d and 0.7 for a metal's p."}, "notes": ["Our DFT code projects the states on free atoms' orbitals, made orthogonal by Löwdin's method, and our own script averages over energy, so counts and shares are approximate.", "A shell's centre is the mean energy of the middle 80% of its filled states, over all its element's atoms, and its marks are the means around their 10% and 90% points. Its count includes its share of the bonds, so a formally empty shell has one too.", "Energies are from the Fermi level, and states are counted down to −12 eV, or −17 for Sc 3d and Al 3p. A shell may have gaps between its marks, so its centre is a mean and needn't be a level. Weight in a distant band can pull a mark far out, and the centre too.", "Densities of states are of both spins, and are converged to about 5%, except beside narrow peaks and in dips. Those at the Fermi level are averaged over about 0.1 eV, so beside a steep edge they take in its tail.", "The rest of the states lies in shells that aren't named, such as most elements' outer s, or in no orbital, as between the atoms. Most metals' empty p shells aren't projected on, so their neighbours' counts and shares take in part of that weight.", "The d shell of Sc is wide enough to take in part of the neighbours' states, so its weight in the filled states and at the Fermi level can be too high."], "values": {"filled_shells": {"Sc 3d": {"electrons_per_atom": 1.9, "centre_eV": -1.5, "lower_mark_eV": -4.9, "upper_mark_eV": -0.2}, "Ag 4d": {"electrons_per_atom": 9.7, "centre_eV": -6.11, "lower_mark_eV": -7.0, "upper_mark_eV": -4.8}, "Al 3p": {"electrons_per_atom": 2.5, "centre_eV": -3.58, "lower_mark_eV": -7.8, "upper_mark_eV": -0.9}}, "states_at_the_fermi_level_per_eV_per_atom": 0.39, "mean_states_per_eV_per_atom_in_ranges_from_the_fermi_level": {"−1.5 to 0 eV": 0.45, "−0.3 to 0 eV": 0.44, "0 to 0.3 eV": 0.34, "0 to 1.5 eV": 0.54}, "shares_at_the_fermi_level_percent": {"Sc 3d": 59, "Al 3p": 27, "Ag 4d": 2, "the rest": 13}, "states_at_the_fermi_level_per_eV_per_atom_of_its_element": {"Sc 3d": 0.92, "Ag 4d": 0.04, "Al 3p": 0.18}}, "structure": {"cell": {"a": 5.368, "c": 25.717}, "sites": [["Sc", "3a", 0, 0, 0], ["Sc", "6c", 0, 0, 0.1436], ["Ag", "6c", 0, 0, 0.3351], ["Al", "3b", 0, 0, 0.5], ["Al", "18h", 0.1631, 0.8369, 0.2483]], "relaxed_in": "r²SCAN", "starting_structure": "a calculated one from the Alexandria database"}, "ground_state": {"method": "r²SCAN", "program": "our DFT code", "energy_above_hull_meV_per_atom": 25, "magnetic_order": "none"}, "notes_on_the_results": {"notes": ["Within 1.5 eV of the Fermi level the density of states, per eV and atom and averaged over about 0.1 eV, is highest (1.07) at the upper end of that range. Within 1.5 eV of the Fermi level it is lowest (0.15) at +0.60 eV."]}, "run_times": {"this_property": ["Our DFT code, r²SCAN single point with density of states (12 atoms, 8×8×8 k-mesh, 14×14×14 k-mesh for the density of states): 23 s on 16 vCPUs (AMD EPYC)."]}}